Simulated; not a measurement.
{"film": "amorphous In–Sn–Zn oxide (In:Sn:Zn = 1:1:1)", "defect": "a proton", "series": "Protons in whole cells of amorphous oxides, from film to film", "method": "Plane-wave PAW DFT in our DFT code, at the one k-point (¼, ¼, ¼) and at the film's own fixed lattice. r²SCAN found the structures, with the middle of a smooth cutoff at 330 eV in the searches and then at 540 eV. HSE06, DD-PBE0 and HISS are single points at those structures, at 510 eV. DD-PBE0 has 1/ε∞ = 0.256 of exact exchange, by the film's calculated ε∞, and HISS is a double range-separated hybrid. An even number of electrons was relaxed without spin, and then tested for a lower magnetic state in r²SCAN, but not in the hybrids. \"HSE06, relaxed\" has each structure converged again in HSE06. The search alone was at the k-point (½, ½, ½). A site is named by the metals about its O in the perfect film. The proton was relaxed from three starts on every O, and from more on the lower ones, with no anneal of the film. The hydride was relaxed in holes throughout the cell, and again about the lowest. A minimum or a hop wasn't kept if its atoms that move over 0.5 Å are 20 or more, and form a chain across the cell, and so join their own images. A glass can relax for good when it's disturbed. So at low or limiting minima the defect was undone and the film relaxed, and any gain of over 0.05 eV was added back there, and at each minimum that is nearer to that film than to the first. That test can miss a gain, so a low site may still owe some of its depth to one. It can also find a gain that a form hadn't taken, which puts that form too high. H⁻ was also searched at a few single sites of the same cell, at (¼, ¼, ¼) and with its hops. The lowest of those forms count too where, after tests for a chain and for a gain, they lie clearly under the others in r²SCAN or in a hybrid's single point. At −1, H was also searched throughout the cell as a hydroxyl beside two electrons that metals trap, mostly by drawing two metals together as the O between them made way, or by making room for a lone pair on any Sn, Sb or Ge. That search was at (¼, ¼, ¼), and passed over any form whose undoing left the glass itself lower. Each such form has its own correction for images. It had no hops, so how fast it arises is unknown. The table's energies are r²SCAN single points at 540 eV on the search's structures. An O's lowest minimum may also be one that the search for hops came upon, and the low sites were searched hardest. The cell's lowest were relaxed again at 540 eV. A formation energy has the Fermi level at the same method's conduction edge, with the atoms at rest, counts O from ½O₂ and H from ½H₂, and has Kumagai and Oba's correction for a charge's images, as the mean over the cell's converged structures at that charge. The level is the Fermi level at which the lowest forms that were found at the two charges tie, wherever they lie in the cell. It's counted from that edge, so one in the gap is negative. Lengths, charges and harmonic wavenumbers are r²SCAN's. A metal counts as bonded to O and to H within 2.65 and 2.45 Å for In, 2.6 and 2.35 Å for Sn and 2.5 and 2.25 Å for Zn. A bond to O is broken or made if it passes that by 0.15 Å on both sides.", "film's_making": "The film is modelled by 6 cubic and periodic cells of 150 atoms, with no surface and no hydrogen of their own. They're fully oxidised (In at +3, Sn at +4, Zn at +2), so no cation dopes them, and they have no carriers. A learned potential cooled each from a melt, at 30 K/ps from 1,900 to 700 K, at no pressure. Its cations began mixed at random, and cells so small can't show whether they would separate. 1 more of this film's cells was dropped for beginning to crystallise. r²SCAN relaxed the cells to zero pressure, though a cube keeps a shear stress, mostly of 1 to 2 GPa, and aged them: it put a vacancy (neutral, and +2) or a proton at each O, or a hydride beside each metal atom, relaxed, undid that and relaxed again, and kept forms that were over 0.04 eV lower with no O–O or metal–metal bond. A wider search can still find lower ones. A sputtered or ALD film isn't made so, and its structure may differ.", "known_errors": "The following tests are of the same methods in amorphous In–Ga–Zn oxides, and not in this film. In six cells of different compositions, r²SCAN's search for the proton went on with more starts at every O and about 70% more hops, which lowered the lowest site in one, by 0.06 eV. An anneal by a learned potential, of 32 ps at up to 900 K, then led to a deeper site in two, by 0.12 and 0.18 eV (9 and 15% of the long-range barrier), or in all six, by up to 0.5, if changes that span the cell count. None of those cells was of lowered density. Some of a site's depth in a hybrid may be a gain of the film's that r²SCAN lacks. The remaining tests were of defects at single sites in such films. Forms in five compositions were relaxed again in cells eight times as large, in r²SCAN at the lower cutoff and with no new search. Some bare vacancies then gave their electrons to the band, and fell by 0.4 to 1.5 eV (30% of r²SCAN's gap or more), so the small cell can hold forms that a film wouldn't. They were all three neutral ones whose filled level lay within 0.3 eV of the conduction edge, three of 13 from there to 0.7, and seven of nine at +1 within 0.6, but none of 13 deeper forms. With electrons kept at the defect, 39 levels moved by 0.05 eV (root mean square; 4% of that gap), and 81 formation energies by 0.06, but 20 others, in which more than five atoms move over 0.5 Å, by 0.18 (15%). At the same structures, 16 r²SCAN levels differed in VASP by 0.04 eV, and 40 formation energies by 0.07 (root mean squares; 3 and 5% of the gap). From each method's conduction edge, 29 levels lay on average 0.57 eV higher in r²SCAN than in the RPA with G₀W₀'s edge, and 0.40 higher in HSE06 (19 and 14% of G₀W₀'s gap). DD-PBE0's and HISS's differed from the RPA's by 2 and 5% of it (root mean squares), though their gaps are 17% wider. Those tests were made before the hydroxyl was searched at −1. With about twice the starts its energy stayed within 0.05 eV at 17 of 24 sites, fell at six, by up to 0.3 eV (about 25% of r²SCAN's gap), and rose at one, by 0.4. A site then also starts from the whole cell's other minima, which lowered about one in eight, by a median of 0.3 eV and up to 1.2. Others may be missed by as much. In cells eight times as large, 20 forms with two electrons trapped beside one H were relaxed again too. Five of the nine whose filled level lay over r²SCAN's conduction edge or within 0.3 eV of it gave them to the band, but none of 11 deeper ones. With their electrons kept, their levels moved by 0.05 eV (root mean square; 3% of r²SCAN's gap). With the hydroxyl, 13 r²SCAN levels differed in VASP by 0.02 eV (2% of the gap), and 11 lay on average 0.57 eV over the RPA's, HSE06's 0.36 over, DD-PBE0's 0.04 under and HISS's 0.06 over (19, 12, 1 and 2% of G₀W₀'s gap). The correction for images puts its whole charge at the H, which by a model of two point charges lowers its level by about 0.02 eV.", "lab_check": "Nothing that this method gives for defects in this film has been checked against measurements. Against six measured amorphous oxides with Sn or Mg, HSE06's gaps were on average 31% too narrow, and HISS's and DD-PBE0's 12 and 15% off (root mean squares). What follows is of the same method in oxides of In, Ga and Zn alone. We found no measured thermodynamic level or formation energy of this defect in an amorphous film, so those and their trends with composition are unchecked. r²SCAN and HSE06 make H a shallow donor in crystalline ZnO, In₂O₃ and β-Ga₂O₃, as H or muonium is observed to be, while DD-PBE0 and HISS put its (+1/−1) level 0.3 eV under β-Ga₂O₃'s conduction edge. In dense amorphous InGaZnO₄ each method makes the lowest H⁺ stabler than the lowest H⁻ up to the conduction edge, in all eight cells, and in HSE06 no neutral atom was stable at any of 58 sites, as measured carriers and muons imply. A hydroxyl beside two trapped electrons, which was searched after that check, is stabler than the cell's lowest H⁺ at the edge in one of them in DD-PBE0 and HISS, and in none in r²SCAN or HSE06. With no bar set, H⁻'s filled level there (at the 50 or so sites where it stood out from the valence band) was on average 27% shallower in HSE06 than a measured state that grows with H but may be OH's, and 3 to 6% deeper in HISS and DD-PBE0. Five of hydrogen's harmonic wavenumbers in crystalline ZnO and In₂O₃ were 5.3% from measured ones in r²SCAN (root mean square, with the stretches' anharmonicity taken out), which just misses our bar of 5%. HSE06's gap of amorphous InGaZnO₄ is 21% under measured ones, and DD-PBE0's and HISS's are 8 to 9% over.", "cell": {"name": "cell 4", "atoms": "In20 Sn20 Zn20 O90", "side_Å": 12.32, "film's_density_g/cm³": 6.49, "defects_per_cm³": "5e+20"}, "table_in_r²SCAN": {"columns": "the O and its metals; and at its lowest minimum, H's distances to that O and to the next in Å, the furthest move of an atom of the film in Å, and the energy. Energies are in eV, over the table's lowest.", "rows": ["60 In2SnZn 0.986 1.89 0.7 1.54", "61 InSn2 1.014 1.68 1.3 1.06", "63 InSn2Zn 0.971 2.31 0.4 1.48", "64 In2Zn 0.977 2.01 0.3 0.42", "65 Sn3 0.975 1.94 0.3 1.34", "66 Sn2Zn 0.991 1.80 0.5 0.53", "68 In2Zn 0.986 1.80 0.4 0.47", "69 InSnZn2 1.028 1.50 0.4 1.01", "70 InSnZn 0.997 1.77 0.3 0.52", "71 InSnZn 0.981 2.08 0.3 0.12", "72 InSnZn2 1.005 1.56 0.5 0.97", "73 Sn2Zn 0.979 2.07 1.3 0.39", "74 In3Sn 0.997 1.74 0.6 1.17", "75 InSnZn2 0.971 2.48 0.7 1.27", "76 In2SnZn 1.000 1.70 1.1 0.82", "77 Sn3 0.978 1.99 0.2 1.22", "79 Sn2Zn 0.985 1.91 0.4 0.92", "80 In3Zn 1.047 1.42 0.5 0.61", "81 Sn2Zn2 1.050 1.52 1.1 1.27", "82 In2Zn2 1.012 1.56 0.7 0.61", "83 In3 1.012 1.63 0.7 0.45", "84 In2Sn 0.990 1.91 0.3 1.04", "85 In3Zn 1.020 1.66 1.2 0.64", "86 Sn2Zn 0.971 2.29 0.2 1.27", "87 In2SnZn 0.998 1.62 1.3 0.27", "88 InSn2 1.027 1.47 0.5 0.83", "89 In2SnZn 0.996 1.76 0.6 0.68", "90 InSn2 0.980 1.81 1.4 0.37", "91 In2Sn 0.980 2.02 0.2 0.89", "92 SnZn3 0.976 1.91 1.1 0.70", "93 In2Sn 0.973 2.20 0.7 0.38", "94 Sn2Zn 1.051 1.43 0.5 0.65", "95 InSn2 1.078 1.33 0.6 0.86", "96 In2SnZn 0.993 1.67 0.4 1.08", "97 InSnZn2 0.973 2.19 0.6 0.91", "98 InSnZn2 0.984 1.99 0.6 0.96", "99 In2SnZn 0.974 2.17 0.6 0.94", "100 InSnZn2 0.992 1.81 1.0 0.96", "101 InSnZn3 0.991 1.92 1.8 0.95", "102 In2Zn2 0.977 2.15 0.5 1.17", "103 InZn3 0.971 2.06 0.8 0.59", "104 Sn2Zn2 0.978 2.07 0.6 1.94", "105 InSn2 0.971 2.22 0.3 1.55", "107 In2Sn2 0.998 1.82 0.8 1.37", "108 In3Zn 0.989 1.68 0.6 0.49", "109 SnZn2 0.994 1.74 0.2 0.01", "110 Sn2Zn2 0.989 1.73 0.7 1.17", "111 In2Sn2 0.980 1.77 1.3 1.09", "112 In2Zn 1.016 1.49 1.2 0.62", "113 InSnZn 0.999 1.81 0.8 1.27", "114 SnZn3 1.012 1.66 1.1 0.85", "115 InSnZn 0.974 2.34 0.2 1.03", "116 InZn3 0.973 1.99 0.7 0.67", "117 In2Zn2 0.991 1.73 0.6 1.09", "118 Sn4 0.988 1.90 0.3 1.69", "119 In2Sn 0.983 1.79 0.3 0.63", "120 In3Sn 0.999 1.74 0.4 0.97", "121 InSn2Zn 0.988 1.97 0.4 1.27", "122 Sn2Zn 0.985 1.74 1.0 0.59", "123 InSn2Zn 0.983 1.83 1.1 1.85", "124 InSn2 0.967 2.28 1.1 1.04", "125 InSn2Zn 0.991 1.90 0.6 1.31", "126 Sn2Zn 0.983 1.69 1.4 0.96", "128 InSn2 1.026 1.57 0.4 1.13", "129 Sn2Zn2 0.976 2.17 0.8 1.45", "130 In3Sn 1.019 1.47 0.9 1.37", "131 In3Zn 0.985 1.79 1.8 0.00", "132 InSnZn 0.976 2.00 1.3 0.71", "133 SnZn2 1.024 1.63 0.4 0.72", "134 In2SnZn 0.974 2.09 0.3 1.45", "135 Sn3 1.006 1.69 0.6 0.95", "136 In2SnZn 1.003 1.52 1.5 0.33", "137 In2SnZn 0.980 1.77 1.3 0.08", "138 In2Sn2 1.057 1.47 0.4 0.98", "139 In2Sn 1.007 1.64 0.4 1.22", "140 In2Zn2 0.977 1.75 0.3 0.77", "141 InSnZn2 1.010 1.64 0.7 1.26", "142 In3Sn 1.022 1.50 0.4 1.52", "143 InSnZn 1.016 1.60 0.9 0.76", "144 In2Zn2 1.061 1.38 1.7 0.05", "145 In2Sn 0.995 1.80 0.3 0.70", "146 In3Sn 0.973 2.07 0.4 0.94", "147 Sn2 0.986 2.03 0.3 0.20", "148 In3Sn 0.985 1.83 1.7 0.57", "149 InSn2Zn 0.983 1.99 0.3 0.89"], "mean_eV": 0.89, "standard_deviation_eV": 0.42, "mean_by_metals_eV": {"In3Zn": "0.44 at 4 sites", "In2Zn": "0.50 at 3 sites", "InSnZn": "0.74 at 6 sites", "In2Zn2": "0.74 at 5 sites", "Sn2Zn": "0.76 at 7 sites", "In2SnZn": "0.80 at 9 sites", "In2Sn": "0.81 at 6 sites", "InSn2": "0.98 at 7 sites", "InSnZn2": "1.05 at 7 sites", "In3Sn": "1.09 at 6 sites", "In2Sn2": "1.15 at 3 sites", "Sn3": "1.17 at 3 sites", "InSn2Zn": "1.36 at 5 sites", "Sn2Zn2": "1.46 at 4 sites"}}, "O_on_which_no_minimum_was_kept": {"Sn3Zn": 1, "InSn3": 1, "InSn2": 1, "In2Sn": 1, "Sn3": 1}, "cell's_gap_eV": {"r²SCAN": 1.08, "HSE06": 2.17, "DD-PBE0": 2.92, "HISS": 3.11, "HSE06, relaxed": 2.24}, "lowest_at_charge_+1": [{"site": "O 131 (In3Zn)", "its_metals_in_the_perfect_film_(and_how_many_O_each_has)": "Zn at 1.97 Å (4 O), In at 2.10 Å (6 O), In at 2.11 Å (6 O), In at 2.13 Å (6 O)", "hydrogen_is": "a hydroxyl", "hydrogen": [{"nearest_O_Å": 0.985, "next_O_Å": 1.79, "between_those_O_Å": 2.73, "nearest_O's_metals": "In at 2.13 Å (6 O), In at 2.21 Å (6 O), In at 2.24 Å (6 O)", "Bader_charge_e": 0.63}], "H's_wavenumbers_cm⁻¹": [3349, 1112, 779], "film's_change": {"furthest_move": "Zn by 1.84 Å", "move_over_0.5_Å": "1 Zn", "bonds_broken": "3 Zn–O", "bonds_made": "3 Zn–O"}, "atoms_within_3.5_Å_xyz": "H 0.00 0.00 0.00; O 0.77 0.38 -0.49; O -0.83 -1.01 1.23; O -1.52 1.12 -1.56; O -0.25 -2.25 -1.20; In 1.63 1.80 0.85; O -0.02 1.35 2.21; In 1.64 -1.38 -1.49; Zn -2.60 -0.56 0.65; In 0.39 1.40 -2.45; O 2.66 -1.29 0.44; Sn -0.87 -3.03 0.60; Sn -0.60 -0.32 3.24; Zn -2.57 -0.41 -2.25", "formation_energy_eV": {"r²SCAN": -1.58, "HSE06": -1.44, "DD-PBE0": -1.12, "HISS": -1.04, "HSE06, relaxed": -1.38}}, {"site": "O 109 (SnZn2)", "its_metals_in_the_perfect_film_(and_how_many_O_each_has)": "Zn at 1.93 Å (5 O), Sn at 1.97 Å (6 O), Zn at 2.01 Å (4 O)", "hydrogen_is": "a hydroxyl", "hydrogen": [{"nearest_O_Å": 0.993, "next_O_Å": 1.75, "between_those_O_Å": 2.73, "nearest_O's_metals": "Sn at 2.11 Å (6 O), Zn at 2.12 Å (5 O), Zn at 2.22 Å (5 O)", "Bader_charge_e": 0.62}], "H's_wavenumbers_cm⁻¹": [3180, 1167, 969], "film's_change": {"furthest_move": "O by 0.25 Å"}, "atoms_within_3.5_Å_xyz": "H 0.00 0.00 0.00; O 0.28 -0.05 0.95; O -0.67 -0.09 -1.61; Zn -0.28 -2.07 1.26; O -0.55 2.35 -0.41; O 0.92 -1.99 -1.18; Sn -0.74 1.59 1.79; Zn 2.40 -0.71 0.93; O -1.88 -2.10 0.16; O 2.21 0.82 -1.78; O -2.51 0.80 1.38; Sn -1.03 -2.24 -1.71; Sn 0.98 -0.25 -2.87; Sn -1.95 1.53 -1.82; In 1.88 2.49 -0.44; Zn -3.27 -0.62 0.32; O 1.60 -2.36 1.76; O 0.92 2.70 1.78; O 3.02 1.20 0.91", "formation_energy_eV": {"r²SCAN": -1.57, "HSE06": -1.43, "DD-PBE0": -1.11, "HISS": -1.05, "HSE06, relaxed": -1.37}}, {"site": "O 131 (In3Zn)", "its_metals_in_the_perfect_film_(and_how_many_O_each_has)": "Zn at 1.97 Å (4 O), In at 2.10 Å (6 O), In at 2.11 Å (6 O), In at 2.13 Å (6 O)", "hydrogen_is": "a hydroxyl", "hydrogen": [{"nearest_O_Å": 1.059, "next_O_Å": 1.39, "between_those_O_Å": 2.44, "nearest_O's_metals": "In at 2.15 Å (6 O), In at 2.17 Å (7 O), In at 2.23 Å (6 O)", "Bader_charge_e": 0.64}], "H's_wavenumbers_cm⁻¹": [2024, 1268, 1170], "film's_change": {"furthest_move": "Zn by 1.63 Å", "move_over_0.5_Å": "1 Zn, 2 O and 1 In", "bonds_broken": "3 In–O and 2 Zn–O", "bonds_made": "1 In–O and 2 Zn–O"}, "atoms_within_3.5_Å_xyz": "H 0.00 0.00 0.00; O 1.06 0.00 -0.06; O -1.38 0.12 -0.13; Zn -1.92 -1.03 1.39; In 1.50 0.72 -2.06; O -0.26 -1.74 2.14; In 2.08 1.01 1.53; Zn -2.15 -1.22 -1.38; In 1.94 -1.96 -0.65; O 0.13 -2.93 -0.37; In -2.04 2.09 -0.48; O 0.51 0.66 2.99; O 1.21 -1.36 -2.56; O 2.53 2.17 -0.68; Zn -0.53 2.32 2.57", "formation_energy_eV": {"r²SCAN": -1.56, "HSE06": -1.47, "DD-PBE0": -1.15, "HISS": -1.11, "HSE06, relaxed": -1.41}}, {"site": "O 144 (In2Zn2)", "its_metals_in_the_perfect_film_(and_how_many_O_each_has)": "Zn at 1.94 Å (4 O), Zn at 2.07 Å (4 O), In at 2.10 Å (6 O), In at 2.30 Å (6 O)", "hydrogen_is": "a hydroxyl", "hydrogen": [{"nearest_O_Å": 1.06, "next_O_Å": 1.38, "between_those_O_Å": 2.44, "nearest_O's_metals": "Zn at 2.04 Å (5 O), Zn at 2.04 Å (4 O), In at 2.16 Å (5 O)", "Bader_charge_e": 0.64}], "H's_wavenumbers_cm⁻¹": [1977, 1322, 1236], "film's_change": {"furthest_move": "Zn by 1.73 Å", "move_over_0.5_Å": "1 Zn, 1 O and 1 In", "bonds_broken": "2 In–O and 2 Zn–O", "bonds_made": "3 Zn–O"}, "atoms_within_3.5_Å_xyz": "H 0.00 0.00 0.00; O -1.05 0.08 -0.08; O 1.38 -0.01 -0.05; Zn -1.64 -1.10 1.47; Zn -1.89 -1.30 -1.33; O 0.08 -1.73 2.11; In 1.77 0.85 -1.92; In -1.70 2.12 -0.40; O 0.51 -2.91 -0.43; In 2.41 0.97 1.56; In 2.31 -1.90 -0.60; O 0.85 0.66 2.99", "formation_energy_eV": {"r²SCAN": -1.53, "HSE06": -1.41, "DD-PBE0": -1.09, "HISS": -0.98, "HSE06, relaxed": -1.37}}, {"site": "O 137 (In2SnZn)", "its_metals_in_the_perfect_film_(and_how_many_O_each_has)": "Zn at 2.04 Å (4 O), In at 2.15 Å (5 O), Sn at 2.17 Å (6 O), In at 2.48 Å (6 O)", "hydrogen_is": "a hydroxyl", "hydrogen": [{"nearest_O_Å": 0.98, "next_O_Å": 1.77, "between_those_O_Å": 2.66, "nearest_O's_metals": "Zn at 2.01 Å (4 O), Sn at 2.11 Å (6 O)", "Bader_charge_e": 0.62}], "H's_wavenumbers_cm⁻¹": [3428, 1104, 797], "film's_change": {"furthest_move": "In by 1.34 Å", "move_over_0.5_Å": "1 In and 1 O", "bonds_broken": "2 In–O", "bonds_made": "2 In–O"}, "atoms_within_3.5_Å_xyz": "H 0.00 0.00 0.00; O -0.04 -0.79 -0.58; O -0.66 1.57 0.46; Zn 1.82 -1.48 -0.25; O 2.07 -0.16 1.26; Sn -1.78 -0.68 -1.77; In -2.51 0.82 1.08; O -2.85 -0.93 -0.09; Sn -0.51 2.70 -1.29; O 2.60 -0.10 -1.60; O -1.71 1.32 -2.22; Zn 1.24 -0.03 -2.95; O 0.96 2.12 -2.52", "formation_energy_eV": {"r²SCAN": -1.5, "HSE06": -1.41, "DD-PBE0": -1.1, "HISS": -1.16, "HSE06, relaxed": -1.35}}], "lowest_H⁻_at_charge_−1,_from_159_starts": [{"hydrogen_is": "H on metal", "hydrogen": [{"nearest_O_Å": 2.37, "its_metals": "Sn at 1.70 Å (5 O)", "Bader_charge_e": -0.34}], "H's_wavenumbers_cm⁻¹": [1928, 738, 550], "film's_change": {"furthest_move": "O by 1.79 Å", "move_over_0.5_Å": "5 O, 1 In and 1 Zn", "bonds_broken": "3 In–O, 1 Sn–O and 3 Zn–O", "bonds_made": "4 In–O, 1 Sn–O and 3 Zn–O"}, "atoms_within_3.5_Å_xyz": "H 0.00 0.00 0.00; Sn 0.04 -1.11 1.29; O -1.72 0.57 -1.53; In -0.12 -0.28 -2.45; O -0.19 2.20 1.27; O 1.69 -2.04 0.38; O -1.61 -0.01 2.30; In -1.35 2.41 -0.59; O 1.80 -0.98 -2.17; O 1.21 0.24 2.76; O 2.90 1.03 -0.35; O -1.09 -2.77 1.01; O -0.69 -2.35 -1.98; O 0.85 1.57 -2.62; In 1.68 2.75 0.41; Sn 3.21 -1.13 -0.72", "formation_energy_eV": {"r²SCAN": 1.25, "HSE06": 1.08, "DD-PBE0": 0.74, "HISS": 0.62, "HSE06, relaxed": 1.04}, "notes": ["It came from the search at a single site, whose runs are in that one's record.", "The film doesn't go back once this form is undone, but in r²SCAN stays 1.25 eV over where it began, which could hide a gain of its own."]}, {"hydrogen_is": "H on metal", "hydrogen": [{"nearest_O_Å": 2.386, "its_metals": "In at 1.74 Å (4 O), Zn at 2.22 Å (4 O)", "Bader_charge_e": -0.39}], "H's_wavenumbers_cm⁻¹": [1745, 705, 572], "film's_change": {"furthest_move": "O by 0.35 Å", "bonds_made": "1 Zn–O"}, "atoms_within_3.5_Å_xyz": "H 0.00 0.00 0.00; In -1.02 0.54 -1.30; Zn -0.20 -2.17 0.39; O 1.36 0.92 1.73; O 1.52 -1.79 -0.43; Sn 2.56 -0.30 0.39; O -2.54 0.75 0.17; O -1.86 -2.09 -0.53; O 2.43 0.65 -1.43; O -0.09 -1.82 2.30; O -0.03 -0.50 -2.99; Zn -2.11 0.90 2.07; O -0.50 2.94 0.94; O -0.34 2.38 -2.15; Sn 0.97 -0.31 3.33", "formation_energy_eV": {"r²SCAN": 1.29, "HSE06": 1.14, "DD-PBE0": 0.8, "HISS": 0.72, "HSE06, relaxed": 1.08}}, {"hydrogen_is": "H on metal", "hydrogen": [{"nearest_O_Å": 2.392, "its_metals": "Sn at 1.70 Å (5 O), In at 2.19 Å (5 O)", "Bader_charge_e": -0.37}], "H's_wavenumbers_cm⁻¹": [1998, 790, 599], "film's_change": {"furthest_move": "Zn by 1.07 Å", "move_over_0.5_Å": "2 Zn, 6 O and 1 Sn", "bonds_broken": "4 In–O, 1 Sn–O and 3 Zn–O", "bonds_made": "3 In–O, 1 Sn–O and 6 Zn–O"}, "atoms_within_3.5_Å_xyz": "H 0.00 0.00 0.00; Sn 1.15 1.08 0.62; In -2.05 -0.74 0.17; O -1.58 0.09 -1.80; O -1.01 -1.03 1.92; Zn 1.20 -2.13 -0.06; O -0.83 -2.25 -0.77; O 1.47 1.47 -1.46; O 2.29 -0.88 1.04; O -2.15 1.52 0.79; O 0.27 1.13 2.61; Sn -0.34 1.59 -2.56; O 1.65 -1.94 -1.96; O 0.53 3.07 0.82; In -0.24 -1.66 -2.78", "formation_energy_eV": {"r²SCAN": 1.38, "HSE06": 1.35, "DD-PBE0": 1.02, "HISS": 1.12, "HSE06, relaxed": 1.31}}], "level_(+1/−1)_with_H⁻_alone_at_−1,_from_the_conduction_edge_eV": {"r²SCAN": 1.42, "HSE06": 1.28, "DD-PBE0": 0.95, "HISS": 0.89, "HSE06, relaxed": 1.23}, "methods_agree_on_its_sign": true, "lowest_hydroxyls_beside_two_trapped_electrons_at_charge_−1,_from_409_starts": [{"hydrogen_is": "a hydroxyl", "hydrogen": [{"nearest_O_Å": 0.996, "next_O_Å": 1.59, "between_those_O_Å": 2.57, "nearest_O's_metals": "Zn at 2.05 Å (5 O), In at 2.18 Å (6 O), In at 2.58 Å (7 O)", "Bader_charge_e": 0.61}], "trapped_electrons": {"of_the_highest_filled_level": "Sn with 5 O has 21% (and gains 0.78 e), In with 4 O has 6% (and gains 0.16 e)", "closest_of_those_metals": "Sn–In at 2.89 Å, against 3.08 in the perfect film"}, "H's_wavenumbers_cm⁻¹": [3064, 1240, 911], "film's_change": {"furthest_move": "O by 1.29 Å", "move_over_0.5_Å": "2 O and 1 In", "bonds_broken": "1 In–O and 1 Sn–O", "bonds_made": "1 In–O"}, "atoms_within_3.5_Å_xyz": "H 0.00 0.00 0.00; O -0.32 0.03 -0.94; O 0.74 -0.13 1.40; Zn 1.47 0.95 -1.37; Zn -0.98 -0.73 2.17; O 2.25 -0.89 -1.06; In -2.37 -0.72 -0.93; O 1.78 2.24 0.20; In 1.86 -1.95 1.12; O -2.60 -0.62 1.23; In 0.54 -2.09 -2.12; Sn 1.91 1.35 2.05; O -1.46 -2.65 -1.20; O 0.96 -3.14 -0.33; O 0.00 -2.51 2.26", "formation_energy_eV": {"r²SCAN": 0.48, "HSE06": 0.37, "DD-PBE0": 0.05, "HISS": 0.11, "HSE06, relaxed": 0.29}, "notes": ["Here, in r²SCAN and HSE06, the highest filled level lies over the conduction edge or within 0.3 eV of it, so in a larger cell the band may take its electrons."]}, {"hydrogen_is": "a hydroxyl", "hydrogen": [{"nearest_O_Å": 0.996, "next_O_Å": 1.75, "between_those_O_Å": 2.7, "nearest_O's_metals": "Sn at 2.08 Å (6 O), Zn at 2.19 Å (5 O), Zn at 2.24 Å (5 O)", "Bader_charge_e": 0.61}], "trapped_electrons": {"of_the_highest_filled_level": "Sn with 4 O has 26% (and gains 0.93 e)"}, "H's_wavenumbers_cm⁻¹": [3136, 1230, 871], "film's_change": {"furthest_move": "O by 1.08 Å", "move_over_0.5_Å": "2 O", "bonds_broken": "1 In–O and 3 Sn–O", "bonds_made": "1 In–O and 2 Zn–O"}, "atoms_within_3.5_Å_xyz": "H 0.00 0.00 0.00; O 0.46 0.00 0.88; O -1.28 -0.20 -1.18; Zn 0.07 -2.16 0.90; Sn -0.56 1.59 1.76; O 0.94 -2.03 -1.06; O -0.15 2.45 -0.53; Zn 2.62 -0.59 0.76; O -2.33 0.79 1.38; O -1.72 -2.35 0.14; Zn -2.88 -0.56 0.09; Sn -1.35 1.63 -2.05; Sn -0.91 -2.15 -1.86; Sn 1.10 0.29 -3.16; O 2.53 1.01 -1.96; O 1.86 -2.27 1.64; In 2.18 2.63 -0.65", "formation_energy_eV": {"r²SCAN": 0.48, "HSE06": 0.15, "DD-PBE0": -0.18, "HISS": -0.31, "HSE06, relaxed": 0.11}, "notes": ["Here, in r²SCAN, the highest filled level lies over the conduction edge or within 0.3 eV of it, so in a larger cell the band may take its electrons."]}, {"hydrogen_is": "a hydroxyl", "hydrogen": [{"nearest_O_Å": 0.966, "next_O_Å": 2.29, "between_those_O_Å": 3.2, "nearest_O's_metals": "Sn at 2.11 Å (6 O), Zn at 2.20 Å (5 O)", "Bader_charge_e": 0.56}], "trapped_electrons": {"of_the_highest_filled_level": "Sn with 4 O has 32% (and gains 1.03 e)"}, "H's_wavenumbers_cm⁻¹": [3713, 937, 498], "film's_change": {"furthest_move": "O by 1.28 Å", "move_over_0.5_Å": "2 O", "bonds_broken": "1 Sn–O", "bonds_made": "1 In–O and 2 Zn–O"}, "atoms_within_3.5_Å_xyz": "H 0.00 0.00 0.00; O 0.02 -0.42 -0.87; O -1.00 0.98 1.82; O 0.64 2.30 -0.87; Sn -1.94 -0.46 -1.64; Sn -0.63 -1.65 1.92; Zn 2.04 -1.09 -1.44; Zn 2.17 1.69 0.12; In -1.30 2.58 0.19; O 1.20 -0.64 2.58; O -2.72 0.98 -0.46; O 3.01 -0.14 0.39; Zn 0.72 1.32 2.72; In 0.68 1.53 -2.90; O -1.32 0.97 -3.00", "formation_energy_eV": {"r²SCAN": 0.53, "HSE06": 0.35, "DD-PBE0": 0.02, "HISS": 0.08, "HSE06, relaxed": 0.28}, "notes": ["Here, in r²SCAN, the highest filled level lies over the conduction edge or within 0.3 eV of it, so in a larger cell the band may take its electrons."]}], "that_level_with_the_lower_of_H⁻_and_a_hydroxyl_beside_two_trapped_electrons_eV": {"r²SCAN": 1.03, "HSE06": 0.81, "DD-PBE0": 0.48, "HISS": 0.43, "HSE06, relaxed": 0.76}, "methods_agree_on_that_one's_sign": true, "note_on_it": "In r²SCAN it rests on a shallow trap, whose electrons the band may take in a larger cell.", "notes": ["The defect was undone at 65 minima of charge +1, and the film gained under 0.05 eV at each."], "run_times": ["rough r²SCAN relaxations of a search, in our DFT code, 182 runs (150 to 151 atoms): 56 to 2,907 s each on 4 vCPUs (AMD EPYC, Intel Xeon).", "r²SCAN single points at the search's sites, with the search for lower states, in our DFT code, 4 runs (151 atoms): 73 to 122 s each on one H100.", "r²SCAN relaxation and single point, in our DFT code, 13 runs (150 to 151 atoms): 165 to 418 s each on 8 vCPUs (AMD EPYC, Intel Xeon).", "single points in HSE06, DD-PBE0, HISS, with the search for lower states, in our DFT code, 28 runs (150 to 151 atoms): 36 to 64 s each on one H100.", "HSE06 relaxation and single point, in our DFT code, 12 runs (150 to 151 atoms): 21 to 35 s each on one H100.", "single points in r²SCAN, HSE06, DD-PBE0, HISS, with the search for lower states, in our DFT code (150 atoms): 2,543 s on 32 vCPUs (Intel Xeon).", "single points in HSE06, with the search for lower states, in our DFT code (150 atoms): 622 s on 32 vCPUs (AMD EPYC).", "the whole cell's rough r²SCAN force constants, by finite differences, in our DFT code, 22 runs (151 atoms): 107 to 160 s each on one H100.", "r²SCAN saddle search and single point, in our DFT code, 16 runs (151 atoms): 143 to 435 s each on 8 vCPUs (AMD EPYC, Intel Xeon).", "HSE06 saddle search and single point, in our DFT code, 14 runs (151 atoms): 28 to 50 s each on one H100.", "the molecule H₂ in each method, in our DFT code (2 atoms): 73 s on one H200.", "r²SCAN force constants by finite differences, in our DFT code, 11 runs (151 atoms): 185 to 1,266 s each on 8 vCPUs (AMD EPYC, Intel Xeon)."]}